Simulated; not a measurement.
{"formula": "Si(SeO3)2", "space_group": "P2_1/c", "property": "band gap under pressure", "method": {"name": "r²SCAN, from cells of slightly less and more volume with the shape and atoms relaxed, at 0 K", "program": "dft", "known_error": "In our tests of r²SCAN on nine mostly stiff crystals without moments, the gap's dE/d ln V was on average 1.0 eV from the measured one and its dE/dP 7 meV per GPa, though a soft crystal's error per GPa can be many times that."}, "notes": ["The remaining notes are on the crystal's structure and ground state.", "The gap in r²SCAN is typically 20 to 30% too narrow, by our tests."], "values": {"gap_slope_with_pressure_meV_per_GPa": -55.9, "gap_slope_with_log_volume_eV": 2.82, "least_direct_gap_slope_with_log_volume_eV": 2.01, "hydrostatic_bulk_modulus_GPa": 50.4}, "structure": {"cell": {"a": 4.935, "b": 6.751, "c": 8.587, "beta": 124.29}, "sites": [["Si", "2a", 0, 0, 0], ["Se", "4e", 0.3013, 0.165, 0.788], ["O", "4e", 0.1897, 0.0913, 0.2333], ["O", "4e", 0.2688, 0.154, 0.9777], ["O", "4e", 0.2855, 0.7026, 0.5889]], "relaxed_in": "r²SCAN", "starting_structure": "a guess, made by putting other elements into another crystal's structure, and relaxing or resizing it with learned potentials"}, "ground_state": {"method": "r²SCAN", "program": "dft", "energy_above_hull_meV_per_atom": 13, "band_gap_eV": 5.09, "magnetic_order": "none"}, "notes_on_the_results": {"notes": ["With 2% less and more volume (steps of 0.02 in ln V), and the shape and atoms relaxed, the pressure changes by +1.02 and −1.00 GPa, which is a bulk modulus of 50.4 GPa. Each 1% of volume changes a by 0.10%, b by 0.67% and c by 0.23%, and the angles too.", "The r²SCAN gap changes by −58 meV when squeezed and by +55 meV when stretched, so dE/d ln V is 2.82 eV and dE/dP is −55.9 meV per GPa.", "The least direct gap changes by −41 meV when squeezed and by +39 meV when stretched, so its dE/d ln V is 2.01 eV and its dE/dP is −39.8 meV per GPa."]}, "run_times": {"this_property": ["r²SCAN relaxation in a fixed cell, 9 runs (18 atoms, 160 k-points): from 10 s (1 step) to 37 s (6 steps) on 16 vCPUs (AMD EPYC), summing to 2.9 min.", "r²SCAN single point with band energies, 3 runs (18 atoms): from 7 s (40 k-points, bands at 63 k-points) to 10 s (40 k-points, bands at 64 k-points) on 16 vCPUs (AMD EPYC), summing to 27 s.", "Together these used 54 vCPU-minutes."]}}